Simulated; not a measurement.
{"formula": "BiB3O6", "space_group": "P2_1/c", "property": "point defect", "of": {"defect": "Nd on Bi's site"}, "method": {"name": "r²SCAN supercell at one k-point, searched from several starting structures in PBEsol, corrected for its size, and set against HSE06's band edges, with the 4f electrons of Nd held in the core, as many as Nd³⁺ has", "program": "VASP 6.6.1, with our DFT code for the band edges and the permittivity, and pydefect 0.10.1 for the correction", "known_error": "This sort of defect wasn't checked systematically, but donors' levels deeper than 0.1 eV were 0.4 eV from measured ones on average, and anion vacancies' 0.6 eV; any level at which the 4f shell of Nd gains or loses an electron is missing, and so is any charge that needs one; formation energies were 0.5 eV off for Schottky and Frenkel pairs, nearly all in halides, and a like calculation of neutral oxygen vacancies was 0.8 eV off."}, "notes": ["Charges from +2 to −2 were calculated, in a supercell of 120 atoms whose images lie 8.5 Å apart. There, at one mean-value k-point, away from Γ, VASP relaxed 17 defect structures with PBEsol, and then, with r²SCAN, the best at each charge that the defect held. A relaxation stops, often at its first step in the second functional, once it is predicted to gain under 4 meV more in the first or 8 meV in the second, and that gain is counted. One that runs out of steps may have up to 50 meV left. The size correction (after Kumagai and Oba) uses a static permittivity of 11 to 26 by axis.", "The 4f electrons of Nd are held in the core, so any band edge, level or trapping that they would bring is left out.", "O₂ is taken as no richer than at 1000 K and 1 bar, and all else is at 0 K.", "An electron that might trap itself beside it wasn't sought. Only the nearest neighbours are listed, so longer bonds may be left out. In such a compound of Bi, HSE06's gap may be too wide as well as too narrow, and the levels' depths err with it. The edges' error also passes into the formation energies of charged states, and of those with a shallow or localised carrier.", "The remaining notes are on the crystal's structure and ground state.", "With spin–orbit coupling a gap in r²SCAN is usually too narrow, so it needn't be nearer the real one than the gap without."], "caution": "Some of these results are doubtful; see the notes after them.", "structure": {"cell": {"a": 4.263, "b": 11.713, "c": 7.278, "beta": 91.02}, "sites": [["Bi", "4e", 0.1609, 0.1149, 0.3695], ["B", "4e", 0.2, 0.0926, 0.8687], ["B", "4e", 0.3105, 0.6253, 0.4348], ["B", "4e", 0.319, 0.6614, 0.7941], ["O", "4e", 0.1481, 0.6266, 0.6173], ["O", "4e", 0.1929, 0.5296, 0.3215], ["O", "4e", 0.2117, 0.7223, 0.3246], ["O", "4e", 0.2288, 0.5795, 0.9389], ["O", "4e", 0.3441, 0.1581, 0.7258], ["O", "4e", 0.3559, 0.1162, 0.0411]], "relaxed_in": "r²SCAN", "starting_structure": "a calculated one from the Materials Project"}, "values": {"host_band_gap_eV": 4.93, "stable_charges": [0], "transition_levels": [], "formation_energy_with_fermi_level_at_valence_band_top_eV": {"0": 0.15}, "formation_energy_with_fermi_level_in_mid_gap_eV": 0.15, "growth_for_these_energies": {"favours_the_defect": "most", "chemical_potentials_from_elements_at_0_K_eV": {"Nd": -6.56, "Bi": 0.0}, "in_equilibrium_with": ["solid NdB₃O₆ from the Materials Project"]}}, "ground_state": {"method": "r²SCAN", "program": "our DFT code", "energy_above_hull_meV_per_atom": 0, "magnetic_order": "none"}, "notes_on_the_results": {"notes": ["Aligned by the mean electrostatic potential, HSE06's valence-band top lies 0.72 eV below r²SCAN's, and its conduction-band bottom 0.23 eV above r²SCAN's, whose gap is 3.98 eV with the supercell's settings. These values leave out spin–orbit coupling, which narrows the ground state's gap by 0.54 eV. Unless it is said below, a deep level stays put while those edges move, so its depth changes by that edge's shift.", "At a charge of 0, it has 8 O at 2.39 to 2.76 Å, where Bi had 6 O at 2.23 to 2.74 Å. At a charge of +1 the defect has the localised hole. 64% of its orbital is on one O, with 18% in all on two more O nearby. The first O's 2 bonds to B, of 1.44 Å, lengthen by 0.06 Å.", "At a charge of +2 it or the atoms near it can rearrange, but the best such structure that was found misses being stable by 0.64 eV where it comes nearest: it has 9 O at 2.37 to 2.87 Å and 1 B at 2.89 Å, where Bi had 6 O at 2.23 to 2.74 Å, and lies 0.4 Å off the site, and one O atom has moved 1.0 Å off its site, and two O have formed a bond of 1.52 Å.", "The following capture's numbers are only for information, and aren't settled, since the energy of one of its two charges isn't. At a charge of +1 the defect can capture an electron from the conduction-band bottom, which frees 4.24 eV. The atoms then move, by 4.3 amu^½ Å in mass-weighted distance, and give 1.17 eV to phonons, so the emission peaks at 3.07 eV. Of that relaxation, 0.34 eV is the correction for the cell's size, mostly for the ions' polarisation beyond it. The motion and its forces are only those within the cell. By the forces that set off that motion, the phonons' mean energy is 100 meV, and so the Huang–Rhys factor is 12. That makes the band 0.81 eV wide at half its height in the cold, and 0.82 eV at 300 K. The two states' parabolas cross 2.0 eV up, which is the classical barrier to capture without light. Any error in HSE06's gap passes into these energies.", "A hole traps itself beside it by 0.69 eV, and in the perfect crystal by 0.61 eV, so the defect hardly binds it, and the energy and levels at a charge of +1 aren't counted.", "These numbers aren't settled, and are only for information. With the Fermi level at the valence-band top, the formation energy came out at 0.10 eV at a charge of +2 and −0.54 eV at +1. A localised carrier's energy is from an orbital of the distorted cell without it, and moves with its band edge from r²SCAN to HSE06. Counted from the valence-band top, the runs put the level (+1/0) at 0.69 eV.", "Another form of this crystal is 4 meV per atom lower, so this one may be unstable to a distortion that this supercell can't hold.", "The remaining notes are on the crystal's structure and ground state.", "Without spin–orbit coupling, a wide gap in r²SCAN of an oxide of Bi is typically within about 10% of the measured edge of absorption."]}, "run_times": {"this_property": ["Our DFT code, r²SCAN single point (40 atoms, 24 k-points): 19 s on 4 vCPUs (AMD EPYC).", "Our DFT code, HSE06 single point with band energies (40 atoms, 20 k-points, bands at 4 k-points): 2.9 min on 16 vCPUs (AMD EPYC).", "Our DFT code, r²SCAN single point with band energies (40 atoms, 56 k-points, bands at 4 k-points): 15 s on 16 vCPUs (AMD EPYC).", "Our DFT code, r²SCAN DFPT Γ-point phonons, permittivity and Born charges with their ground state (40 atoms, 24 k-points, further k-points of its own for the field's response): 87 s on 16 vCPUs (AMD EPYC).", "pydefect, finite-size charge corrections, 21 runs: 2 to 15 s each on 4 vCPUs, summing to 1.7 min.", "Its runs, timed or not, include those on the perfect crystal, and any on an element, but not those behind its hull of competing phases."]}}